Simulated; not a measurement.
{"fragment": "Rh(hfac)(CO)2", "formula": "RhC7HO4F6", "covered_by": "C2H5*, 7 in the cell, or 4.5 a nm²", "abbreviations": {"hfac": "hexafluoroacetylacetonate, C5HO2F6"}, "face": "Rh(111)", "about": "Part of a network of reactions for the thermal atomic layer deposition of Rh on itself. The slab was cut from the crystal at rev-vdW-DF2's lattice (a = 3.811 Å), and is 6.6 Å thick, with its lowest 50% of atoms held. In rev-vdW-DF2's tests of this slab with Cl, CO and an adatom, a finer k-mesh than the energies' moved an energy of adsorption by up to 0.01 eV (0.6%), a wider cell (where the site was the same) by 0.04 eV (2.1%), and more held layers by 0.06 eV (3.0%), where the percentages are of those energies' mean size. The clean slab has no moment in rev-vdW-DF2, but r²SCAN+rVV10 has a magnetic state that is 3 meV an atom lower, which isn't used.", "method": "Plane-wave PAW DFT in our DFT code. rev-vdW-DF2 made the structures and vibrations, from starts that learned potentials proposed, and r²SCAN+rVV10, optB88-vdW and RPBE are single points on those structures. optB88-vdW is close kin to rev-vdW-DF2, so their agreement shows little. RPBE has no dispersion, so it binds large fragments too weakly, to the slab and to each other. A star marks what is adsorbed. Energies are electronic, with no zero-point energy unless they say so. PET-MAD ran with D3 dispersion. The slab is Rh100, with its lowest 50 atoms held, in a cell of 1.57 nm² by 27.5 Å, with a dipole correction. Its k-mesh is 2×2 shifted for structures and 3×3 for energies, which are extrapolated from a Gaussian smearing of 0.2 eV. Each energy had a search for lower electronic states. rev-vdW-DF2's also tested for a magnet, and the other methods have spin only where it found one. In a bond or a structure the slab's atoms are marked (s) and the layer's (l), and z is from the slab's highest atom under the layer alone. Atoms count as bonded within 1.22 times the sum of their covalent radii plus 0.1 Å, and hollows of different stacking aren't told apart. Wavenumbers are with the slab held still, so by the reduced mass the stretch of a bond to one of its atoms is too low, by up to about half where that atom is much the lighter. The layer is held still too, so the stretch of a heavy atom's bond to one of its light atoms can be several times too low. The layer's copies are spectators, and whatever the equation names is added to them. Every structure has that same count, which stay whole on the slab but are arranged anew, and its energy is taken against the layer alone, as its own search arranged it, which needn't be the lowest way. What is added can squeeze the spectators into the rest of a small cell, which can cost more than on a wide face at this coverage. Only a metal atom that is added, bare or in a complex, may bond to spectators, and not if one of its ligands is their like. Any other bond to one counts as another species, and so as another step. Whether such a layer would form, or last at a process's temperature, isn't tested here.", "the_layer_alone_in_rev-vdW-DF2": {"copies_by_their_bonds": {"C to 1 Rh": 7}}, "known_errors": ["Against 9 binding energies of H, O and small molecules on Ru, Rh and Ir, derived from measurements, the mean absolute error was 0.33 eV (29% of the mean size) in rev-vdW-DF2, 0.49 (43%) in r²SCAN+rVV10, 0.33 (29%) in optB88-vdW and 0.29 (25%) in RPBE. In rev-vdW-DF2, all of them were too strong. RPBE's error is mostly that of NH₃ and two alkanes, which it binds too weakly or not at all. In rev-vdW-DF2, 7 differences between them of over 0.2 eV (0.61 on average) were 25% off, and 100% had the right sign. So rev-vdW-DF2 missed our pass mark (0.2 eV and 25%, with differences under 50% off and 85% right in sign). Trends between faces are barely tested. No measured case had a halogen, a precursor or a large ligand, or was on Mo or a compound.", "In all 26 whole reactions that were checked against tabulated enthalpies (of metal halides, carbonyls and RuO₄), all four methods put the way from the gaseous precursor to the film too far uphill, by a mean 1.6 to 1.9 eV a molecule (47% to 57% of the mean size). Their spread doesn't show this error, and how it's shared among the steps is unknown.", "That check is of clean faces. Among spectators only two values were checked, water's binding among O on Ru and CO's barrier to burning among O on Rh (with 0.44 of a layer, against the measured 0.5), and the mean absolute error was 0.18 eV (20% of the mean size) in rev-vdW-DF2, 0.33 (37%) in r²SCAN+rVV10, 0.18 (21%) in optB88-vdW and 0.27 (30%) in RPBE. These are too few for a pass.", "A lower arrangement may exist. A fragment that is no step's reactant has seldom had such a start.", "Of 161 random states and tops on covered faces, a search twice as long from another seed found one lower by over 0.1 eV for 29 (18%), by 1.12 eV at most, and only a higher one for 25. It found one for 1 of the 2 that had none.", "In 14 random cases with no spin in the narrower cells, VASP's r²SCAN+rVV10 gave the saddles' heights over their two ends within 0.008 eV of this program's on average (1.0% of their mean size), and 0.04 eV at worst."], "search": "The learned potential PET-MAD relaxed 56 starts, and then 48 changes to the lowest. The starts brought the free molecule down onto the layer or into a hole in it, or took its poses from the clean face, so a lower form may lie behind a barrier. Another learned potential relaxed the lowest again. DFT relaxed 4 of the proposed structures.", "reaction": "Rh(hfac)(CO)2(g) → Rh(hfac)(CO)2*", "its_energy_eV": {"covered": {"rev-vdW-DF2": -2.3, "r²SCAN+rVV10": -2.95, "optB88-vdW": -2.4, "RPBE": 0.84, "range": "3.79 eV, 179% of their mean size (0.65 eV without RPBE)", "signs": "differ, but only by RPBE's"}, "clean": {"rev-vdW-DF2": -3.38, "r²SCAN+rVV10": -4.25, "optB88-vdW": -3.41, "RPBE": -0.41}}, "rise_from_the_clean_face_eV": {"rev-vdW-DF2": 1.08, "r²SCAN+rVV10": 1.31, "optB88-vdW": 1.01, "RPBE": 1.24, "range": "0.30 eV, 26% of their mean size (0.30 eV without RPBE)", "signs": "agree"}, "entrance": "PET-MAD pressed the molecule through the layer onto the slab and lifted it off in several ways, and DFT relaxed only the highest point of the lowest one or two, with the height of its centre held and springs that keep its bonds from stretching far, which can raise it. A point whose layer then moved by over 0.8 Å is passed over, so the easiest way in may be lower. It lay 4.8 Å from the slab, and at -0.11 eV against the free molecule in rev-vdW-DF2. So no clear barrier over the gas was seen, but the potential may hide one further in. The layer moved by up to 0.6 Å in that relaxation, so a point further in may lie higher.", "in_rev-vdW-DF2": {"bonded": "Rh to 3 Rh; C to 1 Rh (×2)", "bonded_on_the_clean_face": "Rh to 3 Rh; C to 1 Rh (×5); O to 1 Rh", "bonds_to_the_slab_Å": {"Rh1–Rh(s)": [2.7, 2.72, 2.76], "C2–Rh(s)": [1.92], "C4–Rh(s)": [1.93]}, "own_bonds_Å": {"Rh1–C2": 2.03, "C2–O3": 1.18, "Rh1–C4": 2.02, "C4–O5": 1.19, "Rh1–O6": 2.12, "O6–C7": 1.27, "C7–C8": 1.4, "C8–C10": 1.4, "Rh1–O11": 2.12, "C10–O11": 1.27, "C10–C12": 1.55, "C12–F13": 1.35, "C12–F14": 1.36, "C12–F15": 1.34, "C7–C16": 1.54, "C16–F17": 1.35, "C16–F18": 1.35, "C16–F19": 1.35}, "bader_charge_e": -0.67, "bader_charges_e": {"Rh1": 0.6, "C2": 0.82, "O3": -1.1, "C4": 0.82, "O5": -1.1, "O6": -1.07, "C7": 0.82, "C8": -0.02, "C10": 0.82, "O11": -1.07, "C12": 1.75, "F13": -0.62, "F14": -0.62, "F15": -0.63, "C16": 1.75, "F17": -0.63, "F18": -0.63, "F19": -0.62}, "work_function_eV": {"the_layer_alone": 4.4, "with_it": 4.8}, "wavenumbers_cm-1": "24 31 34 40 44 67 68 83 87 105 111 119 136 157 177 206 227 233 243 253 256 306 336 376 384 399 423 458 462 468 470 488 506 524 559 569 653 690 715 740 790 798 927 1064 1072 1081 1119 1133 1145 1204 1267 1453 1523 1566 1764 1784 3140", "to_the_nearest_spectators_Å": ["O11–H(l) 2.31", "O3–H(l) 2.34", "O11–H(l) 2.35"], "structure_Å": "Rh1 0.00 0.00 2.18; C2 1.68 -1.12 1.95; O3 2.34 -1.48 2.87; C4 -1.27 -1.54 1.90; O5 -1.70 -2.26 2.74; O6 1.33 1.24 3.27; C7 1.05 1.81 4.37; C8 -0.19 1.92 5.01; H9 -0.23 2.46 5.96; C10 -1.37 1.39 4.50; O11 -1.55 0.72 3.43; C12 -2.65 1.67 5.32; F13 -2.50 1.30 6.61; F14 -2.92 3.01 5.31; F15 -3.72 1.04 4.83; C16 2.28 2.44 5.06; F17 1.94 3.28 6.06; F18 3.03 3.13 4.18; F19 3.06 1.46 5.59; Rh(s) 0.07 1.31 -0.18; Rh(s) 1.44 -1.02 0.05; Rh(s) -1.30 -1.06 0.03; H(l) -3.44 0.16 2.22; H(l) 3.01 -3.60 2.14; H(l) -1.35 2.80 2.35"}, "run_times": ["a search for a fragment's layers with the learned potential PET-MAD (212 atoms): 8,177 s on 16 vCPUs (AMD EPYC).", "anneals by molecular dynamics, and relaxations with a learned potential, and not DFT (149 atoms): 92 s on one shared H100.", "relaxations with a learned potential, and not DFT, 2 runs (149 to 168 atoms): 2 to 3 s each on one shared H100.", "rev-vdW-DF2 relaxation of a slab in our DFT code, 8 runs (149 to 168 atoms): 174 to 2,757 s each on 16 vCPUs (AMD EPYC, Intel Xeon).", "rev-vdW-DF2 single point on a slab in our DFT code, with a search for lower electronic states, 4 runs (149 atoms): 210 to 2,530 s each on 16 vCPUs (Intel Xeon).", "a search for a fragment's poses with the learned potential PET-MAD (119 atoms): 3,265 s on 16 vCPUs (Intel Xeon).", "a search for a fragment's poses among spectators with the learned potential PET-MAD (168 atoms): 2,334 s on 16 vCPUs (AMD EPYC).", "r²SCAN+rVV10 single point on a slab in our DFT code, with a search for lower electronic states, 4 runs (149 to 168 atoms): 633 to 1,498 s each on 16 vCPUs (AMD EPYC, Intel Xeon).", "optB88-vdW single point on a slab in our DFT code, with a search for lower electronic states, 4 runs (149 to 168 atoms): 115 to 277 s each on 16 vCPUs (AMD EPYC, Intel Xeon).", "RPBE single point on a slab in our DFT code, with a search for lower electronic states, 4 runs (149 to 168 atoms): 183 to 511 s each on 16 vCPUs (AMD EPYC, Intel Xeon).", "a run of our DFT code that needed more memory, 3 runs (149 to 168 atoms): 518 to 1,149 s each on 16 vCPUs (AMD EPYC, Intel Xeon).", "rev-vdW-DF2 single point on a slab in our DFT code, with a search for lower electronic states, 3 runs (149 to 168 atoms): 521 to 1,342 s each on 32 vCPUs (AMD EPYC, Intel Xeon).", "rev-vdW-DF2 force constants of an adsorbate by finite differences in our DFT code, 4 runs (168 atoms): 1,191 to 4,906 s each on 16 vCPUs (AMD EPYC, Intel Xeon).", "rev-vdW-DF2 relaxation with a molecule's height held in our DFT code, with the learned potential PET-MAD choosing the steps, 2 runs (168 atoms): 674 to 722 s each on 16 vCPUs (AMD EPYC)."]}